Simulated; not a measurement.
{"formula": "LaCu2InGe", "space_group": "P4/nmm", "property": "optical response and colour of a metal", "method": {"name": "r²SCAN", "program": "dft", "known_error": "In our tests on 21 metals, its reflectance near 633 nm missed the measured one by 4 percentage points in the median, but by 19 to 28 in copper, TiN and AuAl₂, and in an earlier test by 38 in VN."}, "notes": ["The spectrum is that of independent particles, without local fields or spin–orbit coupling. The free electrons' damping isn't calculated, but taken as 0.1 eV. The transitions between bands are smeared by 0.1 eV, and their lifetimes, which would smooth peaks and dips, are left out.", "A reflectance is a flat surface's at normal incidence, and the colour is that of its mirror reflection in daylight. They and ε are means over polarisations. The film is free-standing and has that mean ε, and the sunlight is AM1.5G. The sphere is far smaller than the wavelength, and a value for a range is a mean over photon energy.", "r²SCAN puts the filled d bands of Cu too high, so any transitions from them begin too low, in a true metal by some tenths of an eV. r²SCAN misplaces the f levels of La, so the transitions from or to them are unreliable.", "The lowest plasmon is taken as the first energy at which ε₁ rises through zero with an ε₂ under 2, or under 5 if that zero is sharp. The strongest peak of energy loss can lie far higher. Over 8 eV ε₁ often grazes zero, so the plasmon can be many eV wide, and another zero could have counted. Its energy hasn't been tested against measurement."], "structure": {"origin_choice": 2, "cell": {"a": 4.297, "c": 10.6}, "sites": [["La", "2c", 0.25, 0.25, 0.224], ["Cu", "2a", 0.75, 0.25, 0], ["Cu", "2c", 0.25, 0.25, 0.6529], ["In", "2b", 0.75, 0.25, 0.5], ["Ge", "2c", 0.25, 0.25, 0.8787]], "relaxed_in": "r²SCAN", "starting_structure": "a guess, made by putting other elements into a known structure and scaling its cell"}, "values": {"unscreened_plasma_energy_of_free_electrons_eV": 4.96, "least_unscreened_plasma_energy_over_polarisations_eV": 4.46, "polarisation_of_plasmon_and_onset": "across c", "lowest_plasmon_eV": 13.18, "interband_onset_eV": null, "reflectance_percent": {"450 nm": 45, "550 nm": 48, "633 nm": 48, "650 nm": 48}, "permittivity_at_633_nm": {"ε1": 1.6, "ε2": 16}, "interband_ε2": {"0.5 eV": 37, "0.75 eV": 33, "1 eV": 23, "1.25 eV": 16, "1.5 eV": 10, "2 eV": 16, "3 eV": 13, "5 eV": 7.8}, "colour_CIELAB": {"L*": 75, "a*": -1, "b*": 2, "C*": 2}, "sunlight_absorbed_by_an_opaque_piece_percent": 44, "daylight_through_a_10_nm_film_percent": 28, "width_of_hyperbolic_range_eV": 0.0, "absorption_of_a_small_sphere_in_water_um2_per_um3": {"400 to 700 nm": 17, "700 to 1350 nm": 8.3}, "mean_interband_ε2_from_800_to_2500_nm": 23}, "ground_state": {"method": "r²SCAN", "program": "dft", "energy_above_hull_meV_per_atom": 0, "magnetic_order": "none"}, "notes_on_the_results": {"notes": ["The free electrons' plasma energy is 4.96 eV (5.2 across c and 4.5 along c). The plasmon is given for light polarised across c, where the crystal conducts best. That polarisation's ε₁ first rises through zero at 1.51 eV, but with an ε₂ of 11 that is too damped to count as a plasmon. The lowest zero that is sharp, or has little loss, is the plasmon at 13.18 eV.", "Up to 8 eV, the mean ε₂ of the transitions between bands has a local peak of 16 at 1.9 eV. For light polarised across c, the ε₂ of the transitions between bands is already over 1 at 0.3 eV, the lowest energy that is looked at, so no onset is given. A clear window, in which it stays under 1 just above the plasmon, is looked for only where the plasmon lies under 5 eV.", "At 633 nm, depending on the polarisation, it reflects 51% across c and 43% along c, a contrast of 8 points.", "Between 0.5 and 5 eV, a small sphere of it in water absorbs with its most prominent peak at 1.48 eV, where its cross-section for each volume is 14 μm² per μm³ and ε is −3.8 + 11i for the polarisation that absorbs most. By 5 eV that cross-section has risen further, to 67. The sphere's plasmon needs ε₁ near −3.5 and a small ε₂.", "From 2.30 eV to 2.67 eV, ε₁ is negative for one polarisation and positive for another, and that is the widest of several such stretches. But to count as hyperbolic it has to be larger in size than ε₂ in both, and no such range is 0.05 eV wide. Within that stretch it comes nearest at 2.44 eV, where ε is −0.63 + 15i across c and 2.4 + 14i along c."]}, "run_times": {"this_property": ["r²SCAN single point with independent-particle optics (10 atoms, 294 k-points, 147-point k-mesh for the optics, 159 bands, k·p interpolation between the k-points): 84 s on 4 vCPUs (AMD EPYC)."]}}